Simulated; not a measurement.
{"formula": "BaTiO3", "space_group": "Pm-3m", "property": "relaxed structure and ground state", "method": {"name": "HSEsol", "program": "dft", "in_general": "The crystal is relaxed with density functional theory in a plane-wave PAW code, using HSEsol, a hybrid of PBEsol with a quarter of exact exchange at short range, with spin. DFT starts from a learned potential's guess (PET-MAD or PET-OMat) where that lies near the starting structure, and from the starting structure too where the guess goes far. A few collinear magnetic orders are tried wherever a moment survives, and the relaxation keeps the starting symmetry unless such an order lowers it. All this is at 0 K, for perfectly ordered crystals, without zero-point energy, spin–orbit coupling, a Hubbard U or long-range dispersion forces. Here r²SCAN relaxes each crystal first and searches its magnetic orders. HSEsol then relaxes it again on a coarser k-mesh, and its energy is corrected to the usual mesh by the change that r²SCAN shows between the two. In HSE06, where we tested it, that leaves an error of about 2 meV per atom in an insulator, and up to 20 in a metal. Where both functionals give a crystal no moments and a gap of over 0.15 eV, and r²SCAN shows that the coarser mesh displaces its structure, that is corrected in the same way.", "caveats": ["HSEsol keeps HSE06's screening length, which HSE06's authors chose partly by its agreement with 13 solids' measured band gaps, and this crystal may have been among them."]}, "values": {"volume_Å3_per_atom": 12.29, "density_g_per_cm3": 6.3, "formation_energy_eV_per_atom": -3.341, "band_gap_eV": 3.27, "least_direct_gap_eV": 3.3, "magnetic_order": "none"}, "structure": {"cell": {"a": 3.946}, "sites": [["Ba", "1a", 0, 0, 0], ["Ti", "1b", 0.5, 0.5, 0.5], ["O", "3c", 0, 0.5, 0.5]], "relaxed_in": "HSEsol", "starting_structure": "a calculated one from the Materials Project", "before_relaxation": {"space_group": "Pm-3m", "cell": {"a": 3.993}, "sites": [["Ba", "1a", 0, 0, 0], ["Ti", "1b", 0.5, 0.5, 0.5], ["O", "3c", 0, 0.5, 0.5]]}}, "measured": ["Measured at 298 K, in space group P4mm: a = 3.990 Å and c = 4.023 Å (Aimi et al., Journal of the Ceramic Society of Japan, 2020; COD 1559964). The relaxed volume is 4.1% smaller. The relaxed crystal is more symmetric than the measured one: its cell's shape differs by strains of up to 0.6%, and its atoms are displaced by up to 0.11 Å."], "notes_on_the_results": {"notes": ["Relaxed BaTiO₃: space group Pm-3m, 5 atoms in the primitive cell, 12.29 Å³ per atom, 6.30 g/cm³", "Neighbours: Ba has 12 O at 2.79 Å [BaO₁₂ cuboctahedron]. Ti has 6 O at 1.97 Å [TiO₆ octahedron]. O has 2 Ti at 1.97 Å (180° apart) and 4 Ba at 2.79 Å. The shortest Ba–Ti distance is 3.42 Å, Ba–Ba 3.95 Å and Ti–Ti 3.95 Å.", "Formation energy: −3.341 eV per atom, from bcc Ba (space group Im-3m), ω-Ti (space group P6/mmm, ferrimagnetic in the lowest state that our search found in HSEsol, unlike the real metal; HSEsol puts this form 27 meV per atom lower than hcp Ti) and O₂ molecules.", "Magnetism: no moments.", "r²SCAN had relaxed the crystal to 12.74 Å³ per atom.", "Band gap (HSEsol): 3.27 eV, indirect, from R to Γ. The least direct gap is 3.30 eV, at Γ. On this structure r²SCAN's gap is 2.26 eV, and its least direct gap is 2.33 eV."]}, "run_times": {"this_calculation": ["The learned potential PET-MAD, first guess at the structure, which DFT may not use (5 atoms): 10 s on 4 vCPUs (AMD EPYC).", "r²SCAN single point, 4 runs (5 atoms): from 1 s (5×5×5 k-mesh) to 3 s (686 k-points) on 4 vCPUs (AMD EPYC), summing to 8 s.", "r²SCAN relaxation (5 atoms, 128 k-points, 3 steps): 2 s on 4 vCPUs (AMD EPYC).", "HSEsol relaxation (5 atoms, 5×5×5 k-mesh, 4 steps): 16 s on 16 vCPUs (AMD EPYC).", "r²SCAN single point with band energies, 2 runs (5 atoms, 128 k-points): 1 s (bands at 44 k-points) and 2 s (bands at 4 k-points) on 4 vCPUs (AMD EPYC).", "HSEsol single point (5 atoms, 128 k-points): 8 s on 16 vCPUs (AMD EPYC).", "Together these used 7.9 vCPU-minutes."]}}